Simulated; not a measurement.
{"formula": "ScPdZn4", "space_group": "F-43m", "property": "plasma frequency and Fermi velocity", "method": {"name": "r²SCAN", "program": "The DFT code and BoltzTraP2 26.3.1", "known_error": "In our tests on 28 metals, its plasma frequencies missed the measured ones by 13% in the median and were mostly too high, most of all in the magnets Fe and FeSn, at 1.7 and 2.6 times the measured."}, "notes": ["BoltzTraP2 interpolated the bands from 84 irreducible k-points. The sums over the Fermi surface are at 300 K, without spin–orbit coupling. The plasma frequency is Drude's, unscreened. All electrons are taken to have one mean free path λ, which isn't calculated. Correlations that make electrons heavier are left out.", "These are the figures of the magnetic order that is given, and can change much with that order."], "caution": "The crystal's structure or ground state is in some doubt; see the notes after the results.", "structure": {"cell": {"a": 7.109}, "sites": [["Sc", "4a", 0, 0, 0], ["Pd", "4c", 0.25, 0.25, 0.25], ["Zn", "16e", 0.6246, 0.6246, 0.6246]], "relaxed_in": "r²SCAN", "starting_structure": "a calculated one from the Alexandria database"}, "values": {"plasma_frequency_eV": 3.29, "rms_fermi_velocity_1e5_m_per_s": 2.89, "resistivity_times_mean_free_path_1e-16_ohm_m2": 14.2, "spin_polarisation_of_current_percent": 6}, "ground_state": {"method": "r²SCAN", "program": "dft", "energy_above_hull_meV_per_atom": 28, "magnetic_order": "ferromagnetic", "kind_of_order_is_decided_in_this_method": false}, "notes_on_the_results": {"notes": ["The mean plasma frequency is 2.40 eV for the majority spin and 2.25 eV for the minority spin, which add in squares. In these sums the two spins have 0.46 and 0.28 states per eV and atom, with root-mean-square velocities of 2.67 and 3.22 × 10⁵ m/s. With one relaxation time, the current's spin polarisation is 6%, in favour of the majority spin.", "The remaining notes are on the crystal's structure and ground state.", "The magnetic order is undecided, since the lowest states are too close to rank with confidence. DFT often gives a metal weak moments that the real one lacks, so this one's may not be real."]}, "run_times": {"this_property": ["r²SCAN single point with band energies, 2 runs (6 atoms, 1,024 k-points, spin-polarised): 20 s (bands at 35 k-points) and 25 s (bands at 84 k-points) on 4 vCPUs (AMD EPYC).", "r²SCAN single point with band energies (6 atoms, 1,024 k-points, bands at 320 k-points, spin-polarised): 24 s on 16 vCPUs (AMD EPYC).", "BoltzTraP2, band interpolation and Boltzmann transport, 2 runs (6 atoms): 5 s (4 bands, 35 irreducible k-points) and 5 s (5 bands, 84 irreducible k-points) on 4 vCPUs (AMD EPYC).", "Together these used 10 vCPU-minutes."]}}